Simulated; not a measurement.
{"subject": "a clean grain boundary", "material": "Ti (hcp)", "boundary": "(30-32)[1-210] symmetric tilt boundary", "method": "Plane-wave PAW DFT in our DFT code, at 0 K, without vibrations or spin–orbit coupling. The cell is a periodic bicrystal of 64 atoms, with two equivalent boundaries about 13 Å apart. r²SCAN relaxed its atoms (to 0.01 eV/Å, from a shaken start in place of the program's test for saddles) and its third vector, with the other two held at r²SCAN's bulk lattice. The boundary's energy is the bicrystal's excess over the perfect crystal, on the same k-points in the plane. The work of separation is the energy to part one boundary into two faces in the same repeat, so it has no plastic work and no larger reconstruction. The faces are as the cut leaves them, and may keep part of the boundary. r²SCAN relaxed the faces on a coarser mesh, and their energy is on the bicrystal's. The values in PBEsol and RPBE are single points on r²SCAN's structures, scaled evenly to each method's own bulk volume. The bicrystal's mesh has 88 k-points, a Gaussian smearing of 0.15 eV is extrapolated to none, and the smooth cutoff's middle is 450 eV in r²SCAN, 450 eV in PBEsol and 450 eV in RPBE. The search for lower electronic states was on for these energies.", "search": "Potentials only proposed the structures. 4,947 trials, many with annealing, varied the grains' slide and the boundary's number of atoms, in repeats of up to 2 coincidence cells. Most ran on the learned potential NEP89, and the learned potential PET-MAD ranked the best. The first two searches, which were independent, ended on the same energy. r²SCAN relaxed 4 candidates, and this is the lowest that ended soundly, or the simplest within 0.003 J/m² plus 0.7% of it. The cut is the weakest that the potential found among 52 flat and wavy ones, with the two weakest compared in r²SCAN.", "lab_check": "This sort missed its lab check, of clean boundaries in metals. The median of three of our higher-energy boundaries stood for a polycrystal. The energies were measured hot, and ours are at 0 K. Works of separation are unchecked.", "our_tests": "These are of samples from all our crystals. Of 62 boundaries searched again, about three times as long and from other seeds, 4 fell by 3 to 5% in energy and no other by over 1%. In 30, grains 1.7 times as thick changed the energy by 1.3% on average (at most 6.5%), and the excess volume by 0.03 Å (10% of its mean). Relaxing 13 again, with no symmetry and the program's own tolerances and test for saddles, left 12 within 0.5%, while one grain of the other transformed. On six, VASP's r²SCAN was within 3% of our DFT code's in the work of separation, and in the energy within 4%, or 0.003 J/m² for a twin of 0.02.", "doubts": ["In our r²SCAN single points the ω phase lies about 15 meV an atom below hcp, so an ω-like core would be favoured.", "Some of these results are doubtful; see the notes after them."], "geometry": {"relation": "The upper grain is the lower one turned by 180° about the boundary's normal.", "disorientation_deg": 40, "lower_grain's_directions": {"x": "[1-210]", "y": "[10-1-3]"}, "r²SCAN_lattice_constants_A": [2.936, 2.936, 4.638], "in_series": ["symmetric tilt about [1-210], at 140° (the tilt angle, which is 0° on (0001))", "twins by 180° about the boundary's normal"]}, "boundary_energy_J_m2": {"r²SCAN": 0.626, "PBEsol": 0.59, "RPBE": 0.585}, "work_of_separation_J_m2": {"r²SCAN": 3.5, "PBEsol": 3.9, "RPBE": 3.17}, "agreement": "The methods agree on the sign of the boundary's energy, and span 7% of r²SCAN's value. The methods agree on the sign of the work of separation, and span 21% of r²SCAN's value.", "r²SCAN_plain_faces": {"about": "r²SCAN relaxed the perfect crystal's slab, 14 Å thick or more and in its smallest repeat, at the flat cut on this plane that the potential found weakest. Where the grains' planes differ, it's the mean of their two slabs. The work to those faces is the work of that cleaving less the boundary's energy.", "work_of_cleaving_the_perfect_crystal_J_m2": 4.06, "work_of_separation_to_those_faces_J_m2": 3.43}, "r²SCAN_form": {"about": "A bond joins atoms within 3.52 Å. An atom is disturbed if its nearest shells, of twelve or more atoms, lie, as a root mean square, over a tenth of the shortest bond from their places in either grain. A hole's radius is the distance from its middle to the nearest nucleus. Counts are for one boundary.", "excess_volume_A3_per_A2": -0.02, "repeat_in_coincidence_cells": 1, "repeat's_area_A2": 43.5, "the_boundary's_plane_is": "a glide plane", "disturbed_atoms_per_nm2": 32.2, "net_bonds_missing_per_nm2": 9.2, "bonds_cut_in_separation_per_nm2": 43.7, "shortest_distances_A": {"bicrystal": {"Ti–Ti": 2.61}, "bulk": {"Ti–Ti": 2.87}}, "roomiest_hole's_radius_A": {"bicrystal": 2.07, "bulk": 2.05}}, "r²SCAN_sites": {"about": "The 12 most disturbed of the boundary's unlike sites, and then the bulk's.", "columns": ["element", "height_over_the_boundary_A", "in_each_repeat", "bonds", "shortest_bond_A", "mean_bond_A", "voronoi_volume_A3"], "rows": [["Ti", 0.27, 2, 11, 2.64, 2.86, 16.8], ["Ti", 1.67, 2, 11, 2.61, 2.87, 17.1], ["Ti", 1.52, 2, 12, 2.68, 2.89, 16.9], ["Ti", 0.54, 2, 11, 2.78, 2.9, 18.0], ["Ti", 0.81, 2, 12, 2.66, 2.9, 17.0], ["Ti", 2.6, 2, 10, 2.61, 2.82, 17.2], ["Ti", 2.8, 2, 13, 2.9, 3.0, 18.5], ["Ti", 3.06, 2, 12, 2.8, 2.92, 17.6], ["Ti", 3.91, 2, 12, 2.83, 2.9, 17.1], ["Ti", 2.6, 2, 12, 2.8, 2.88, 16.8], ["Ti", 4.09, 2, 12, 2.75, 2.88, 16.8], ["Ti", 4.9, 2, 12, 2.77, 2.91, 17.3], ["Ti", "bulk", null, 12, 2.87, 2.9, 17.3]]}, "r²SCAN_other_forms": [{"repeat_in_coincidence_cells": 1, "boundary_energy_J_m2": 0.672, "excess_volume_A3_per_A2": 0.04}, {"repeat_in_coincidence_cells": 1, "boundary_energy_J_m2": 0.684, "excess_volume_A3_per_A2": 0.13}], "r²SCAN_structure": {"about": "The relaxed bicrystal, in Cartesian Å. One boundary lies at z = 12.71, and the other at about 0.", "cell": [[2.936, 0.0, 0.0], [0.0, 14.815, 0.0], [0.0, 0.0, 25.427]], "atoms": ["Ti 2.20 7.19 0.27", "Ti 0.73 12.38 0.54", "Ti 2.20 9.95 0.81", "Ti 0.73 1.13 1.52", "Ti 2.20 3.51 1.67", "Ti 0.73 8.35 2.60", "Ti 2.20 5.95 2.60", "Ti 2.20 13.65 2.80", "Ti 0.73 11.17 3.06", "Ti 2.20 1.61 3.91", "Ti 0.73 4.10 4.09", "Ti 2.20 9.34 4.90", "Ti 0.73 6.88 4.99", "Ti 0.73 14.47 5.34", "Ti 2.20 12.05 5.44", "Ti 0.73 2.43 6.27", "Ti 2.20 4.98 6.44", "Ti 0.73 10.17 7.28", "Ti 2.20 7.76 7.38", "Ti 2.20 0.52 7.72", "Ti 0.73 12.89 7.82", "Ti 2.20 3.31 8.62", "Ti 0.73 5.80 8.81", "Ti 2.20 11.06 9.65", "Ti 0.73 8.57 9.91", "Ti 0.73 1.46 10.11", "Ti 2.20 13.88 10.11", "Ti 0.73 3.89 11.05", "Ti 2.20 6.27 11.19", "Ti 0.73 12.27 11.90", "Ti 2.20 9.84 12.17", "Ti 0.73 0.21 12.44", "Ti 0.73 7.62 12.98", "Ti 2.20 2.44 13.26", "Ti 0.73 4.86 13.52", "Ti 2.20 13.68 14.23", "Ti 0.73 11.30 14.38", "Ti 2.20 6.47 15.31", "Ti 0.73 8.87 15.31", "Ti 0.73 1.16 15.52", "Ti 2.20 3.65 15.78", "Ti 0.73 13.21 16.62", "Ti 2.20 10.71 16.80", "Ti 0.73 5.48 17.61", "Ti 2.20 7.93 17.70", "Ti 2.20 0.35 18.05", "Ti 0.73 2.77 18.15", "Ti 2.20 12.39 18.99", "Ti 0.73 9.84 19.15", "Ti 2.20 4.64 19.99", "Ti 0.73 7.06 20.09", "Ti 0.73 14.29 20.44", "Ti 2.20 1.93 20.53", "Ti 0.73 11.51 21.34", "Ti 2.20 9.01 21.52", "Ti 0.73 3.76 22.37", "Ti 2.20 6.24 22.62", "Ti 2.20 13.36 22.83", "Ti 0.73 0.94 22.83", "Ti 2.20 10.92 23.76", "Ti 0.73 8.54 23.91", "Ti 2.20 2.54 24.62", "Ti 0.73 4.97 24.88", "Ti 2.20 14.60 25.16"]}, "notes_on_the_results": {"doubts": ["The grains are distorted even in their middles (an atom's neighbours lie up to 0.15 Å from their places), so the two boundaries interact. ", "Its other forms may differ from it only in their grains' thickness.", "In r²SCAN, PBEsol and RPBE the cleaved cell is spin-polarised."]}, "run_times": ["search for the boundary's low forms, on the learned potential NEP89 (in LAMMPS) and the learned potential PET-MAD, 2 runs: 764 to 869 s each on 16 vCPUs (Intel Xeon).", "r²SCAN relaxation of the bulk, in our DFT code (2 atoms): 21 s on 16 vCPUs (AMD EPYC).", "r²SCAN relaxation of one form of the boundary, with single points of it and of the perfect crystal, in our DFT code, 4 runs (64 to 72 atoms): 196 to 918 s each on 16 vCPUs (AMD EPYC, AMD EPYC 9755).", "r²SCAN single points of the bicrystal and the perfect crystal, in our DFT code (64 atoms): 4,467 s on 16 vCPUs (Intel Xeon).", "search for the weakest cut, on the learned potential PET-MAD (64 atoms): 89 s on 16 vCPUs (AMD EPYC).", "r²SCAN relaxation and single point of the cleaved cell, in our DFT code, 2 runs (64 atoms): 10,231 to 17,841 s each on 16 vCPUs (AMD EPYC, Intel Xeon).", "PBEsol relaxation of the bulk, in our DFT code (2 atoms): 16 s on 16 vCPUs (AMD EPYC).", "PBEsol single points of the bicrystal and the perfect crystal, in our DFT code (64 atoms): 21 s on one H100.", "PBEsol single point of the cleaved cell, in our DFT code (64 atoms): 84 s on one H100.", "RPBE relaxation of the bulk, in our DFT code (2 atoms): 20 s on 16 vCPUs (AMD EPYC).", "RPBE single points of the bicrystal and the perfect crystal, in our DFT code (64 atoms): 19 s on one H100.", "RPBE single point of the cleaved cell, in our DFT code (64 atoms): 75 s on one H100.", "r²SCAN single points of the bicrystal and the perfect crystal, in our DFT code, 2 runs (72 atoms): 128 to 141 s each on one H100.", "search for the perfect crystal's weakest flat cut, on the learned potential PET-MAD (36 atoms): 14 s on 8 vCPUs (Intel Xeon).", "r²SCAN relaxation and single point of the cleaved cell, in our DFT code (36 atoms): 90 s on one H100."]}